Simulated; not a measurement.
{"formula": "MgRuB", "space_group": "Cmcm", "property": "orbital make-up of the electronic states", "method": {"name": "r²SCAN, with Löwdin's projections of the states", "program": "our DFT code", "known_error": "In our tests on 61 crystals, our DFT code and VASP agreed within 0.05 eV on a centre and 1 point on a share nine times in ten, but another choice of orbitals often changes a share by 10 to 60% of itself, and typically moves a centre by 0.1 eV, or by 0.3 for an early metal's d and 0.7 for a metal's p."}, "notes": ["Our DFT code projects the states on free atoms' orbitals, made orthogonal by Löwdin's method, and our own script averages over energy, so counts and shares are approximate.", "A shell's centre is the mean energy of the middle 80% of its filled states, over all its element's atoms, and its marks are the means around their 10% and 90% points. Its count includes its share of the bonds, so a formally empty shell has one too.", "Energies are from the Fermi level, and states are counted down to −12 eV, or −17 for B 2p. A shell may have gaps between its marks, so its centre is a mean and needn't be a level. Weight in a distant band can pull a mark far out, and the centre too.", "Densities of states are of both spins, and are converged to about 5%, except beside narrow peaks and in dips. Those at the Fermi level are averaged over about 0.1 eV, so beside a steep edge they take in its tail.", "The rest of the states lies in shells that aren't named, such as most elements' outer s, or in no orbital, as between the atoms. Most metals' empty p shells aren't projected on, so their neighbours' counts and shares take in part of that weight."], "caution": "The crystal's structure or ground state is in some doubt; see the notes after the results.", "structure": {"cell": {"a": 2.988, "b": 9.057, "c": 5.725}, "sites": [["Mg", "4c", 0, 0.2819, 0.25], ["Ru", "4a", 0, 0, 0], ["B", "4c", 0, 0.5534, 0.25]], "relaxed_in": "r²SCAN", "starting_structure": "a calculated one from the Alexandria database"}, "values": {"filled_shells": {"Ru 4d": {"electrons_per_atom": 7.5, "centre_eV": -3.27, "lower_mark_eV": -6.4, "upper_mark_eV": -1.0}, "B 2p": {"electrons_per_atom": 2.6, "centre_eV": -4.49, "lower_mark_eV": -6.5, "upper_mark_eV": -1.9}}, "states_at_the_fermi_level_per_eV_per_atom": 0.31, "mean_states_per_eV_per_atom_in_ranges_from_the_fermi_level": {"−1.5 to 0 eV": 0.41, "−0.3 to 0 eV": 0.29, "0 to 0.3 eV": 0.3, "0 to 1.5 eV": 0.39}, "shares_at_the_fermi_level_percent": {"Ru 4d": 46, "B 2p": 27, "the rest": 27}, "states_at_the_fermi_level_per_eV_per_atom_of_its_element": {"Ru 4d": 0.42, "B 2p": 0.25}}, "ground_state": {"method": "r²SCAN", "program": "our DFT code", "energy_above_hull_meV_per_atom": 54, "magnetic_order": "none"}, "notes_on_the_results": {"notes": ["Within 1.5 eV of the Fermi level the density of states, per eV and atom and averaged over about 0.1 eV, is highest (0.65) at the lower end of that range. Within 1.5 eV of the Fermi level it is lowest (0.27) at −0.40 eV.", "The remaining notes are on the crystal's structure and ground state.", "Another structure of this formula, one from Alexandria in space group Fddd, lies 31 meV per atom below the crystal."]}, "run_times": {"this_property": ["Our DFT code, r²SCAN single point with density of states (6 atoms, 864 k-points, 6,348-point k-mesh for the density of states): 16 s on 16 vCPUs (AMD EPYC)."]}}